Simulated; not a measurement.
{"formula": "MnSi", "space_group": "P2_13", "property": "relaxed structure and ground state", "method": {"name": "B3LYP", "program": "dft", "in_general": "The crystal is relaxed with density functional theory in a plane-wave PAW code, using B3LYP, a hybrid functional that was fitted to molecules, with a fifth of exact exchange, with spin. DFT starts from a learned potential's guess (PET-MAD or PET-OMat) where that lies near the starting structure, and from the starting structure too where the guess goes far. A few collinear magnetic orders are tried wherever a moment survives, and the relaxation keeps the starting symmetry unless such an order lowers it. All this is at 0 K, for perfectly ordered crystals, without zero-point energy, spin–orbit coupling, a Hubbard U or long-range dispersion forces. Here r²SCAN relaxes each crystal first and searches its magnetic orders. B3LYP then relaxes it again on a coarser k-mesh, and its energy is corrected to the usual mesh by the change that r²SCAN shows between the two. In HSE06, where we tested it, that leaves an error of about 2 meV per atom in an insulator, and up to 20 in a metal. Where both functionals give a crystal no moments and a gap of over 0.15 eV, and r²SCAN shows that the coarser mesh displaces its structure, that is corrected in the same way.", "caveats": ["In a magnetic alloy or element, B3LYP has several states of the d orbitals, and one of lower symmetry may lie below this one. In our tests in HSE06 one did in four of eight such metals, by 0.04 to 0.21 eV per atom. Opposed spins can themselves lower the symmetry and reach such a state, so the difference between the two orders may be off by as much."]}, "notes": ["In a magnetic alloy or element, B3LYP has several states of the d orbitals, and one of lower symmetry may lie below this one. In our tests in HSE06 one did in four of eight such metals, by 0.04 to 0.21 eV per atom. Opposed spins can themselves lower the symmetry and reach such a state, so the difference between the two orders may be off by as much.", "B3LYP began from r²SCAN's result, and ran on a coarser k-mesh. Its energy is corrected to the usual mesh by the change that r²SCAN shows between the two, which in a metal leaves it uncertain by 5 to 20 meV per atom."], "values": {"volume_Å3_per_atom": 13.35, "density_g_per_cm3": 5.16, "formation_energy_eV_per_atom": 0.116, "band_gap_eV": 0.0, "magnetic_order": "antiferromagnetic", "net_spin_moment_μB_per_formula_unit": 0.0, "largest_atomic_spin_moment_μB": 3.16}, "structure": {"cell": {"a": 4.744}, "sites": [["Mn", "4a", 0.113, 0.113, 0.113], ["Si", "4a", 0.4045, 0.4045, 0.4045]], "relaxed_in": "B3LYP", "starting_structure": "a measured one from the Crystallography Open Database", "before_relaxation": {"space_group": "P2_13", "cell": {"a": 4.556}, "sites": [["Mn", "4a", 0.1119, 0.1119, 0.1119], ["Si", "4a", 0.4038, 0.4038, 0.4038]]}}, "measured": ["Measured at an unlisted temperature: a = 4.556 Å (Jørgensen and Rasmussen, Powder Diffraction, 1991; COD 9013972). The relaxed volume is 12.9% larger. In the measured cell, the relaxed fractional coordinates put every atom within 0.01 Å of its measured place."], "notes_on_the_results": {"notes": ["Relaxed MnSi: space group P2_13, 8 atoms in the primitive cell, 13.35 Å³ per atom, 5.16 g/cm³", "Neighbours: Mn has 7 Si (1 at 2.40, 3 at 2.50 and 3 at 2.65 Å) and 6 Mn at 2.91 Å. Si has 7 Mn (1 at 2.40, 3 at 2.50 and 3 at 2.65 Å). The shortest Si–Si distance is 2.93 Å.", "Formation energy: 0.116 eV per atom, from antiferromagnetic δ-Mn (space group Im-3m, not its usual form) and Si (space group Fd-3m).", "Magnetism: antiferromagnetic, with no net moment. Spins are opposed in 1/3 of the Mn–Mn pairs at 2.91 Å. The moments within atomic spheres, whose radii are about 0.4 of each atom's shortest bond and so grow with it, are Mn −3.16 to 3.12; Si ±0.10 and ±0.02 μB. r²SCAN searched the magnetic orders from 14 collinear starts, and its best with opposed spins was then relaxed in B3LYP, as were parallel spins. In B3LYP it lies 24 meV per Mn below them, give or take 40 on these k-meshes, which is too little to rank them. In r²SCAN itself, the best order with opposed spins lies 59 meV per Mn above parallel spins.", "This order strains the crystal by up to 1.5% and shifts atoms by up to 0.04 Å, which is averaged out in the structure above.", "r²SCAN had relaxed the crystal to 11.82 Å³ per atom.", "Band gap (B3LYP): none, so it is a metal."]}, "run_times": {"this_calculation": ["r²SCAN single point, 8 runs: from 4 s (8 atoms, 432 k-points, light settings) to 60 s (16 atoms, 64 k-points, spin-polarised) on 4 vCPUs, summing to 3.3 min.", "r²SCAN single point, 13 runs (spin-polarised): from 14 s (8 atoms, 432 k-points, light settings) to 2.5 min (16 atoms, 216 k-points, light settings) on 16 vCPUs, summing to 12 min.", "r²SCAN relaxation, 3 runs (spin-polarised): from 27 s (8 atoms, 432 k-points, 5 steps) to 3.9 min (16 atoms, 200 k-points, 5 steps) on 16 vCPUs (Intel Xeon), summing to 7.7 min.", "B3LYP single point, 6 runs (spin-polarised): from 38 s (8 atoms, 128 k-points) to 17 min (16 atoms, 64 k-points) on 16 vCPUs (AMD EPYC), summing to 30 min.", "B3LYP relaxation, 2 runs (spin-polarised): 2.4 min (8 atoms, 128 k-points, 5 steps) and 1.8 h (16 atoms, 64 k-points, 7 steps) on 16 vCPUs (AMD EPYC).", "Together these used 43 vCPU-hours."]}}